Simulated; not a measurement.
{"formula": "WTe3O12", "space_group": "P-1", "property": "relaxed structure and formation energy", "method": {"name": "r²SCAN", "program": "our DFT code", "known_error": "On oxides and halides in our tests, it missed measured formation enthalpies by 0.07 eV per atom and volumes by 1% on average. Its competing phases and elements may have used any of our builds. Put on one zero, their energies agreed within 0.13 meV per atom in nine of ten, but about one magnetic run in fifty ended in another state."}, "notes": ["A learned potential took the relaxation's first steps, and DFT finished it. No distortion of lower symmetry was looked for, except any that an order of spins or orbitals brings, so the crystal may be unstable against one.", "The values with spin–orbit coupling rest on a further run, with no atom moved. All the others leave it out. In our tests on six compounds, our DFT code and VASP differed by 0.01 eV per atom on average in the coupling's effect on the formation energy.", "The hull is built from a list of measured and predicted phases of these elements, in the same method. Most of those were relaxed by a learned potential and then loosely by DFT, which in a few left the potential's cell as it was.", "In our tests the cohesive energies of 22 transition metals missed by 0.4 eV per atom on average, and a compound carries its elements' errors in proportion.", "A label such as Te1 counts that element's sites, in the structure's order.", "The formation energy is relative to bcc W, trigonal Te and O₂ molecules.", "The relaxed crystal is itself among the listed phases, one from the Materials Project.", "The gap in r²SCAN is typically 20 to 30% too narrow, by our tests."], "caution": "Some of these results are doubtful; see the notes after them.", "values": {"formation_energy_eV_per_atom": -1.265, "energy_above_hull_meV_per_atom": 12, "cohesive_energy_eV_per_atom": 4.32, "band_gap_eV": 2.5, "density_g_per_cm3": 6.68, "volume_Å3_per_atom": 11.79, "magnetic_order": "none", "formation_energy_with_spin_orbit_eV_per_atom": -1.248, "band_gap_with_spin_orbit_eV": 2.51, "dimensions_of_bonding": 3, "is_polar": false, "nearest_neighbours_Å": {"W–O": 1.89, "Te–O": 1.9}, "neighbours": {"W": "6 O (2 at 1.89 and 4 at 1.90 Å) [WO₆ octahedron]", "Te1, Te2 and Te3": "6 O at 1.90 to 1.92 Å [TeO₆ octahedron]", "O1, O3 and O4": "1 Te at 1.90 Å and 1 W at 1.89 to 1.90 Å (Te–O–W 145°)", "O2, O5 and O6": "2 Te at 1.92 Å (140° apart)"}, "lowest_mixture_of_other_formulas": [{"formula": "TeO3", "space_group": "R-3c", "share_of_atoms": 0.75, "formation_energy_eV_per_atom": -0.932, "structure_is_from": "the Materials Project"}, {"formula": "WO3", "space_group": "Pbcn", "share_of_atoms": 0.25, "formation_energy_eV_per_atom": -2.313, "structure_is_from": "the Materials Project"}], "energy_above_that_mixture_meV_per_atom": 12}, "structure": {"cell": {"a": 4.995, "b": 5.232, "c": 7.232, "alpha": 86.32, "beta": 89.95, "gamma": 89.98}, "sites": [["W", "1a", 0, 0, 0], ["Te", "1b", 0, 0, 0.5], ["Te", "1e", 0.5, 0.5, 0], ["Te", "1h", 0.5, 0.5, 0.5], ["O", "2i", 0.1151, 1.0016, 0.7497], ["O", "2i", 0.1857, 0.3141, 0.4337], ["O", "2i", 0.1926, 0.6922, 0.0577], ["O", "2i", 0.3081, 0.1913, 0.0557], ["O", "2i", 0.3147, 0.8138, 0.434], ["O", "2i", 0.3696, 0.5009, 0.7496]], "relaxed_in": "r²SCAN", "before_relaxation": {"source": "a calculated one from the Materials Project", "space_group": "P-1", "cell": {"a": 5.083, "b": 5.306, "c": 7.349, "alpha": 86.54, "beta": 89.96, "gamma": 89.99}, "sites": [["W", "1a", 0, 0, 0], ["Te", "1b", 0, 0, 0.5], ["Te", "1e", 0.5, 0.5, 0], ["Te", "1h", 0.5, 0.5, 0.5], ["O", "2i", 0.1161, 0.9949, 0.7457], ["O", "2i", 0.1843, 0.3083, 0.429], ["O", "2i", 0.1931, 0.6979, 0.0614], ["O", "2i", 0.3095, 0.1846, 0.0523], ["O", "2i", 0.3157, 0.8082, 0.4293], ["O", "2i", 0.3674, 0.4931, 0.7465]]}}, "notes_on_the_results": {"notes": ["Through its 6 O, W shares corners with 6 Te. Through its 6 O, Te1 shares corners with 2 W and 4 Te (Te–O–Te 140°). Through its 6 O, Te2 shares corners with 4 W and 2 Te (Te–O–Te 140°). Through its 6 O, Te3 shares corners with 6 Te (Te–O–Te 140°).", "Learned potentials relaxed some other structures of this formula and put them higher, and DFT didn't calculate them. The nearest is in space group P2, and is estimated to lie about 60 meV per atom higher.", "No moments survive from a start with parallel spins.", "Whether the band gap is direct is left open, since the calculated cell is nearly 2 copies of a smaller one, whose bands it folds together."]}, "run_times": {"relaxation_and_ground_state": ["The learned potential PET-MAD, first guess at the structure, which DFT may not use (16 atoms): 11 s on 4 vCPUs (AMD EPYC).", "Our DFT code, r²SCAN single point, 3 runs (16 atoms): from 9 s (36 k-points) to 30 s (200 k-points) on 4 vCPUs (Intel Xeon 6975P-C), summing to 58 s.", "Our DFT code, r²SCAN relaxation (16 atoms, 60 k-points, 6 steps): 25 s on 4 vCPUs (Intel Xeon 6975P-C).", "Our DFT code, r²SCAN single point with band energies, 2 runs (16 atoms, 60 k-points): 9 s (bands at 9 k-points) and 32 s (bands at 195 k-points) on 4 vCPUs.", "Our DFT code, r²SCAN+SOC single point with band energies (16 atoms, 36 k-points, bands at 14 k-points): 56 s on 4 vCPUs (Intel Xeon Platinum 8259CL).", "Together these used 13 vCPU-minutes."]}}